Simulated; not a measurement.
{"film": "amorphous In–Ga oxide (In:Ga = 2:1)", "defect": "one added H", "method": "Plane-wave PAW DFT in VASP 6.6.1, with the potentials In_d, Ga_d_GW, Zn, O and H, at 450 eV, in a periodic amorphous cell of about 72 metal atoms, made self-consistent at the one k-point (¼, ¼, ¼). Each run begins with a rough one in PBEsol, which in a charged cell gives a BRMIX warning, as it starts from neutral atoms. Every run is a single point at a structure that r²SCAN relaxed in our DFT code, in a cell that a learned potential had quenched. A defect's structure is a minimum from a search about one site. It needn't be the lowest there, nor its charge the stable one. The cell has one defect for about 100 O, and a uniform background cancels any charge. Its O are matched to the perfect film's by the least movement, which also names any vacant site, and a distance from the defect is from the nearest of that site and its H. r²SCAN and LAK are meta-GGAs, and HSE06 is a screened hybrid. A quadrupole coupling, as NMR sees it, is C_Q = eQV_zz/h, where V_zz is the largest principal value in size of the electric field gradient at the nucleus, with the atoms at rest and no spin. η is that tensor's asymmetry, from 0 to 1, and near 1 the sign of C_Q means little. Q is 2.85783 for ²H, −25.58 for ¹⁷O, 772 for ¹¹⁵In, 107 for ⁷¹Ga and 122 for ⁶⁷Zn, in mb (Pyykkö, Mol. Phys. 116, 1328, 2018), the last good to 8%. The cores are frozen, so their polarisation is left out. The atoms described are any H, any hydroxyl's O, the nearest metal to any H on metal and, where electrons are trapped, the nearby metal or pair of metals whose spheres gain most s electrons in r²SCAN. Beside an H, those must also match the metals that hold the electrons in our DFT code. If that leaves no O or no metal, the most changed one is added, which is that within 4 Å whose 1s level the defect moves most, up or down. In, Ga and Zn count as bonded to O within 2.65, 2.35 and 2.5 Å, and to H within 2.45, 2.2 and 2.25, and H to O within 1.3.", "film's_making": "The film is modelled by 8 cubic, periodic and stoichiometric cells of 180 atoms, with no surface and no hydrogen of their own. A learned potential cooled each from a melt, at 10 K/ps from 1,900 to 700 K, at no pressure. r²SCAN relaxed the cells to zero pressure, though a cube keeps a shear stress of about 1 GPa, and aged them: it put a vacancy (neutral, and +2) or a proton at each O, or a hydride beside each metal atom, relaxed, undid that and relaxed again, and kept any form that was over 0.04 eV lower with no O–O or metal–metal bond. A wider search can still find lower ones. A sputtered or ALD film isn't made so, and its structure may differ.", "known_errors": "Against PySCF's r²SCAN with all electrons in 11 small molecules, the gradients at In, Ga and Zn were on average 10 to 12% too small with the usual potentials, and 2 to 4% with semicore ones, which free the next s and p shells. With either they were about 4% too small at O, and 3% too large at H. In four cells of amorphous InGaZnO₄, semicore potentials raised In's by 10%, Ga's by 9% and Zn's by 4%. No value here is corrected for that. In five defects' cells with the usual potentials, a cutoff of 600 eV or four k-points moved an element's in r²SCAN by under 1% on average. No larger cell was tried, and no second code has repeated a film.", "lab_check": "Against seven measured couplings of Zn, Ga and O in crystalline oxides and hydroxides, r²SCAN's median miss was 20%, which misses our bar of 15%, LAK's 20% and HSE06's 18%. r²SCAN's were 20 to 26% too small at three Ga, 43% at the one Zn, and up to 17% too large at three O. With semicore potentials, which we tried afterwards, its median miss was 18%. We found none at In or H, or in a film.", "series": "Quadrupole couplings: added H atoms in amorphous In–Ga oxide (In:Ga = 2:1)", "cell": {"name": "cell 4, site 85", "atoms_with_no_defect": "In48 Ga24 O108", "side_Å": 13.19, "film's_density_g/cm³": 6.44}, "charge": "+1", "hydrogen_is": "a hydroxyl", "atoms_within_4_Å_of_the_defect_or_described_below,_by_their_numbers_in_this_cell,_xyz_in_Å": "H 180: 0.00 0.00 0.00; O 117: 0.76 -0.48 0.41; O 99: -1.49 1.21 -0.49; O 162: -1.12 -1.16 -1.69; In 42: 0.61 0.16 2.46; O 85: 1.22 1.14 -1.91; O 150: -1.34 -0.57 2.23; In 47: 2.60 0.05 -0.68; Ga 50: 0.20 -0.29 -2.71; In 46: 0.77 -2.62 -0.28; O 165: -0.24 2.04 1.94; In 43: -2.21 1.20 1.45; Ga 53: -2.67 -0.10 -1.17; O 112: 1.67 -1.54 -1.91; In 19: -0.42 2.50 -1.82; O 105: 2.89 1.85 0.59; Ga 55: -1.65 -2.32 2.34; O 90: -0.91 1.15 -3.41; O 115: -0.25 -3.35 1.60; O 92: -3.70 -0.02 0.54; O 147: 2.39 -2.66 1.11; In 44: 1.45 3.25 1.39; O 125: 2.71 -0.18 2.68", "nuclei": [{"nucleus": "²H of atom 180", "is": "a hydroxyl's H", "neighbours_(and_how_many_O_each_metal_has)": "nearest O at 0.986 and 1.98 Å; its O has In at 2.15 Å (5 O), In at 2.20 Å (6 O), In at 2.25 Å (6 O)", "C_Q_MHz": {"r²SCAN": 0.23, "LAK": 0.229, "HSE06": 0.231}, "η": {"r²SCAN": 0.06, "LAK": 0.06, "HSE06": 0.06}}, {"nucleus": "¹⁷O of atom 117", "is": "a hydroxyl's O", "neighbours_(and_how_many_O_each_metal_has)": "In at 2.15 Å (5 O), In at 2.20 Å (6 O), In at 2.25 Å (6 O); H at 0.986 Å", "from_the_defect_Å": 0.99, "in_the_perfect_film": "In at 2.03 Å (5 O), In at 2.07 Å (6 O), In at 2.10 Å (6 O)", "moved_from_there_Å": 0.13, "in_the_perfect_film_in_r²SCAN": {"C_Q_MHz": 4.99, "η": 0.28}, "C_Q_MHz": {"r²SCAN": -5.14, "LAK": -5.5, "HSE06": -5.08}, "η": {"r²SCAN": 0.31, "LAK": 0.25, "HSE06": 0.33}}, {"nucleus": "¹¹⁵In of atom 47", "is": "the most changed metal within 4 Å", "neighbours": "O at 2.12, 2.14, 2.15, 2.20, 2.21 and 2.22 Å; nearest metal Ga at 3.15 Å", "from_the_defect_Å": 2.69, "in_the_perfect_film": "O at 2.07, 2.16, 2.16, 2.17, 2.24 and 2.24 Å; nearest metal Ga at 3.13 Å", "moved_from_there_Å": 0.09, "in_the_perfect_film_in_r²SCAN": {"C_Q_MHz": 214, "η": 0.74}, "C_Q_MHz": {"r²SCAN": -141, "LAK": -140, "HSE06": -149}, "η": {"r²SCAN": 0.99, "LAK": 0.97, "HSE06": 0.98}}], "other_atoms_within_4_Å": {"columns": "the atom (and its neighbours), its distance from the defect in Å, C_Q in MHz in the perfect film in r²SCAN, the same here in r²SCAN, LAK and HSE06, and η here in r²SCAN", "rows": ["O 99 (In2Ga) 1.98 5.23 3.83 3.50 4.08 0.62", "O 162 (InGa2) 2.34 3.72 2.93 2.73 3.09 0.66", "In 42 (5 O) 2.54 -324 262 259 274 0.67", "O 85 (In2Ga2) 2.54 -2.42 -2.36 -2.32 -2.36 0.47", "O 150 (In2Ga) 2.67 5.03 5.29 4.91 5.53 0.68", "Ga 50 (5 O) 2.74 -9.4 -11.4 -11.4 -11.9 0.30", "In 46 (6 O) 2.75 -149 141 141 148 0.54", "O 165 (In4) 2.83 4.16 4.15 3.87 4.39 0.51", "In 43 (5 O) 2.90 -222 -271 -268 -287 0.75", "Ga 53 (5 O) 2.91 14.6 15.1 15.1 15.5 0.85", "O 112 (In3Ga) 2.97 -1.88 -2.10 -1.91 -2.28 0.74", "In 19 (6 O) 3.12 -186 -188 -186 -196 0.69", "O 105 (In3Ga) 3.48 2.09 2.49 2.31 2.64 0.53", "Ga 55 (4 O) 3.68 23.9 23.9 24.0 24.6 0.57", "O 90 (In2Ga) 3.71 4.47 4.60 4.28 4.81 0.73", "O 115 (In3Ga) 3.72 -2.75 -2.63 -2.55 -2.65 0.31", "O 92 (In3Ga) 3.73 2.52 2.67 2.48 2.84 0.48", "O 147 (In2Ga2) 3.75 1.46 1.48 1.39 1.52 0.33", "In 44 (6 O) 3.82 131 142 142 149 0.89", "O 125 (In2Ga2) 3.82 1.71 -1.96 -1.86 -2.07 0.85"]}, "run_times": ["r²SCAN ground state, with core levels and field gradients, in VASP, 2 runs (180 to 181 atoms): 757 to 1,107 s each on 16 vCPUs (AMD EPYC).", "LAK ground state, with core levels and field gradients, in VASP (181 atoms): 1,487 s on 16 vCPUs (AMD EPYC).", "HSE06 ground state, with core levels and field gradients, in VASP (181 atoms): 2,562 s on 16 vCPUs (Intel Xeon)."]}